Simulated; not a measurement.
{"formula": "TiAl28", "space_group": "I-43m", "property": "relaxed structure and formation energy", "method": {"name": "r²SCAN", "program": "dft", "known_error": "On alloys and other crystals with few anions or none in our tests, it missed measured formation enthalpies by 0.05 eV per atom and volumes by 1.5% on average. Its competing phases and elements may have used any of our builds. Put on one zero, their energies agreed within 0.13 meV per atom in nine of ten, but about one magnetic run in fifty ended in another state."}, "notes": ["A learned potential took the relaxation's first steps, and DFT finished it. No distortion of lower symmetry was looked for, except any that an order of spins or orbitals brings, so the crystal may be unstable against one.", "The hull is built from a list of measured and predicted phases of these elements, in the same method. Most of those were relaxed by a learned potential and then loosely by DFT, which in a few left the potential's cell as it was.", "In our tests the cohesive energies of 22 transition metals missed by 0.4 eV per atom on average, and a compound carries its elements' errors in proportion.", "The states at the Fermi level are averaged over about 0.1 eV.", "A label such as Al1 counts that element's sites, in the structure's order.", "The formation energy is relative to ω-Ti (lower in r²SCAN than its usual form) and fcc Al.", "Our list of phases has no other structure of this formula, so none was compared."], "values": {"formation_energy_eV_per_atom": 0.03, "energy_above_hull_meV_per_atom": 90, "cohesive_energy_eV_per_atom": 3.6, "band_gap_eV": 0.0, "states_at_fermi_level_per_eV_per_atom": 0.49, "unenhanced_sommerfeld_coefficient_mJ_per_K2_per_mol_of_atoms": 1.16, "density_g_per_cm3": 2.83, "volume_Å3_per_atom": 16.25, "magnetic_order": "none", "dimensions_of_bonding": 3, "is_polar": false, "nearest_neighbours_Å": {"Al–Al": 2.58, "Ti–Al": 2.92}, "neighbours": {"Ti": "16 Al (4 at 2.92 and 12 at 3.06 Å)", "Al1": "12 Al (3 at 2.78, 6 at 2.92 and 3 at 3.29 Å) and 1 Ti at 2.92 Å", "Al2": "11 Al (10 at 2.58 to 2.92 and 1 at 3.29 Å) and 1 Ti at 3.06 Å [distorted icosahedron]", "Al3": "12 Al at 2.68 to 2.98 Å"}, "lowest_mixture_of_other_formulas": [{"formula": "Al", "share_of_atoms": 0.862}, {"formula": "TiAl3", "space_group": "I4/mmm", "share_of_atoms": 0.138, "formation_energy_eV_per_atom": -0.44}], "energy_above_that_mixture_meV_per_atom": 90}, "structure": {"cell": {"a": 9.804}, "sites": [["Ti", "2a", 0, 0, 0], ["Al", "8c", 0.1718, 0.1718, 0.1718], ["Al", "24g", 0.0931, 0.0931, 0.7165], ["Al", "24g", 0.1389, 0.1389, 0.4514]], "relaxed_in": "r²SCAN", "before_relaxation": {"source": "a calculated one from the Open Quantum Materials Database", "space_group": "I-43m", "cell": {"a": 9.913}, "sites": [["Ti", "2a", 0, 0, 0], ["Al", "8c", 0.169, 0.169, 0.169], ["Al", "24g", 0.0933, 0.0933, 0.7162], ["Al", "24g", 0.1388, 0.1388, 0.4495]]}}, "notes_on_the_results": {"notes": ["No lower state came from starting with parallel or opposed spins."]}, "run_times": {"relaxation_and_ground_state": ["The learned potential PET-MAD, first guess at the structure, which DFT may not use (29 atoms): 9 s on 4 vCPUs (Intel Xeon).", "r²SCAN single point, 4 runs (29 atoms): from 8 s (5×5×5 k-mesh, light settings) to 13 s (3×3×3 k-mesh, spin-polarised) on 4 vCPUs (AMD EPYC), summing to 39 s.", "r²SCAN single point, 5 runs: from 4 s (29 atoms, 6×6×6 k-mesh) to 19 s (58 atoms, 64 k-points, spin-polarised, light settings) on 16 vCPUs, summing to 48 s.", "r²SCAN relaxation (29 atoms, 5×5×5 k-mesh, 4 steps): 5 s on 16 vCPUs (AMD EPYC).", "r²SCAN single point with band energies (29 atoms, 5×5×5 k-mesh, bands at 29 k-points): 15 s on 16 vCPUs (Intel Xeon).", "Together these used 21 vCPU-minutes."]}}